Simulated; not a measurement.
{"property": "adsorption energy", "adsorbate": "CH3", "adsorbate_name": "methyl radical", "adsorbate_formula": "CH3", "surface": "Ru(0001), with a quarter layer of O in hcp hollows (2×2)", "series": ["Adsorption of CHx on Ru(0001), with a quarter layer of O in hcp hollows (2×2), changing the number of H", "Adsorption of the radicals CH3, NH2, OH and F on Ru(0001), with a quarter layer of O in hcp hollows (2×2), changing the element", "Adsorption of CH3 on the metals, nitrides and oxides that meet in selective deposition, changing the surface", "Adsorption of CH3 on Ru(0001), changing how the surface is ended"], "definition": "The energy of the slab with one adsorbate, less those of the relaxed clean slab and the free adsorbate, so that a negative one means binding. It has no zero-point, thermal or spin–orbit term.", "method": "Plane-wave PAW DFT in our DFT code, with a dipole correction and Gaussian smearing of 0.2 eV, extrapolated to none. r²SCAN+rVV10 relaxed the slabs at a cutoff of 570 eV with a shifted 2×2 mesh, and their energies are single points with a shifted 3×3 mesh. rev-vdW-DF2, vdW-DF2 and RPBE each relaxed the lowest structure and its references again, with no search of its own (so a looser form may be lower in it) and with the slab scaled to its own lattice, at 510 eV (570 for vdW-DF2). VASP 6.6.1 repeated the main single points at 600 eV, from two starts of the spins and with a free moment. In at least one of VASP's single points the second start didn't finish, so the first was taken. The free adsorbate is in a box, at Γ with 0.01 eV of smearing. Our DFT code's cutoffs are the middle of a smooth edge, and its single points have its search for lower electronic states. The slab's runs have no spin, and that with the adsorbate was tested for a magnetic state.", "slab": "The slab was cut from the bulk crystal, with 4 atomic layers. The lowest 2 are held at the bulk's places. Its cell has 64 Ru and 4 O, and one adsorbate on one side, which is 0.99 per nm².", "search": "The learned potential PET-MAD with D3 and another learned potential proposed poses from 208 starts and 48 further moves. DFT took a few steps in 10 trials, and went on to relax 4. The search was for the whole molecule, and didn't look for its reactions, whose products may lie much lower. Starts were put in contact, so a barrier may lie between the gas and a structure here.", "known_errors": "This sort of face wasn't checked against measurements. On others r²SCAN+rVV10 mostly bound small adsorbates too strongly, with mean errors of 23% for atoms, radicals and CO on bare metals, 31% for other molecules there and 41% on bare conducting compounds. Against the RPA on its own structures, on Cu, Ru, Mo and TiN, r²SCAN+rVV10 bound molecules more strongly by 0.42 eV on average (44%, in 38 cases), and atoms and radicals by 0.45 eV (12%, in 17). rev-vdW-DF2 did so by 21% and 13%. In 70 random cases, two searches that were at least as thorough as this one differed by over 0.05 eV in five (by up to 1.2 eV, or about 50%), and in a sixth only one of them found a minimum with the molecule whole. So a lower structure is missed in a few per cent or more. In 25 cases, 1.3 to 2 times the area moved the energy by 0.02 eV on average (1%), and 0.19 at most. On ten metallic faces two more held layers moved CO's and O's energies by 0.06 eV on average (2%), and by 0.13 at most.", "adsorption_energy_eV": {"r²SCAN+rVV10": -2.02, "rev-vdW-DF2": -2.07, "vdW-DF2": -1.31, "RPBE": -1.35, "r²SCAN+rVV10 in VASP": -2.02}, "agreement": "The 4 functionals agree on the sign. They span 0.76 eV, or 38% of r²SCAN+rVV10's value.", "in_r²SCAN+rVV10": {"geometry": {"about": "A bond here is a distance within 0.4 Å of the sum of two covalent radii, or 0.3 Å with H.", "binding": "Its C is bonded to 3 Ru of the surface; 1 of its H is bonded to 1 Ru of the surface.", "bonds_to_the_surface": {"adsorbate C (which had bonds to 3 H) to surface Ru (which had 1 O among its neighbours)": {"ang": [2.29, 2.34], "bond_index_ICOBI": [0.33, 0.27]}, "adsorbate C (which had bonds to 3 H) to surface Ru": {"ang": [2.33], "bond_index_ICOBI": [0.23]}, "adsorbate H (which had bonds to 1 C) to surface Ru": {"ang": [2.0], "bond_index_ICOBI": [0.07]}}, "height_of_its_lowest_C_over_the_outermost_O_ang": 0.62, "its_most_changed_bonds_free_and_adsorbed_ang": {"C–H": [[1.078, 1.139], [1.078, 1.096], [1.078, 1.095]]}, "angles_free_and_adsorbed_deg": {"at its bonded C": [[120.0, 120.0, 120.0], [104.5, 105.0, 106.8]]}, "largest_move_in_the_slab_but_for_H_ang": {"O": 0.11}, "shortest_distance_to_its_periodic_images_ang": 9.03}, "parts_of_the_energy_eV": {"straining_the_slab": 0.12, "straining_the_adsorbate": 0.55, "joining_the_two_in_those_shapes": -2.69}, "rVV10's_term_within_the_whole_eV": -0.24, "bader_charges_e": {"net_on_the_adsorbate's_atoms": -0.24, "at_its_closest_bonds_before_and_after": {"adsorbate C (which had bonds to 3 H)": [-0.1, -0.4], "surface Ru (which had 1 O among its neighbours)": [0.24, 0.33], "adsorbate H (which had bonds to 1 C)": [0.03, 0.0], "surface Ru": [-0.01, 0.08]}}, "dipole_of_the_free_adsorbate_debye": 0.0, "work_function_clean_and_covered_eV": [5.29, 4.94], "d_band_centre_of_the_clean_site_from_the_fermi_level_eV": {"Ru": -1.81}, "moments_muB": {"free_adsorbate": 1.0, "clean_slab": 0.0, "slab_with_the_adsorbate": 0.0, "of_which_on_the_adsorbate_by_hirshfeld": 0.0}, "vibrations": {"about": "Harmonic and unscaled. The slab is fixed. Modes against the surface are rough, and those under 100 cm⁻¹ aren't listed.", "free_per_cm": [3295, 3294, 3111, 1401, 1401, 552], "adsorbed_per_cm": [3052, 3001, 2553, 1423, 1276, 1270, 672, 593, 365, 355, 229, 188], "change_of_zero_point_energy_on_adsorption_eV": 0.12}, "other_relaxed_structures": [{"binding": "Its C is bonded to 1 Ru of the surface.", "closest_bonds": ["adsorbate C (which had bonds to 3 H) to surface Ru, 2.12 Å"], "energy_from_the_same_zero_eV": -2.01}, {"binding": "Its C is bonded to 3 Ru of the surface, in a hollow with no atom of the next layer beneath it.", "closest_bonds": ["adsorbate C (which had bonds to 3 H) to surface Ru (which had 1 O among its neighbours), 2.35 Å", "adsorbate C (which had bonds to 3 H) to surface Ru (which had 1 O among its neighbours), 2.35 Å"], "energy_from_the_same_zero_eV": -1.88}], "structure": {"about": "In Å, from the slab's nearest atom, with z along the outward normal.", "cell_ang": [[10.788, 0.0, 0.0], [-5.394, 9.343, 0.0], [0.0, 0.0, 24.0]], "adsorbate": ["C 1.28 0.70 1.82", "H 1.16 1.66 2.34", "H 0.29 0.16 1.97", "H 2.00 0.12 2.39"], "nearest_atoms_of_the_slab": ["Ru 0.00 0.00 0.00", "O -0.08 3.17 1.19", "O 2.71 -1.67 1.19", "Ru 2.68 0.07 0.12", "Ru 1.41 2.29 0.11", "Ru 1.26 -2.41 0.05", "Ru -1.46 2.29 0.05", "O -2.71 -1.57 1.20", "Ru -1.28 -2.39 0.06", "Ru -2.71 0.08 0.06", "Ru 3.98 2.30 0.04", "Ru 1.37 0.78 -2.04"]}}, "as_the_other_functionals_relaxed_it": {"rev-vdW-DF2": {"lattice_longer_by_percent": 0.5, "bond_from_its_C_to_Ru_ang": 2.3}, "vdW-DF2": {"lattice_longer_by_percent": 3.6, "binding": "Its C is bonded to 2 Ru of the surface.", "bond_from_its_C_to_Ru_ang": 2.27}, "RPBE": {"lattice_longer_by_percent": 1.4, "bond_from_its_C_to_Ru_ang": 2.33}}, "orbital_levels_from_the_vacuum_eV": {"about": "An empty level within 1.2 eV of the vacuum is left out.", "r²SCAN+rVV10": {"free_adsorbate": {"highest_filled": -5.86, "lowest_empty": -2.01}}}, "runs_below": "They are those on the slab with its adsorbate, and any that ran out of memory. The references' had like inputs, and are left out with their warnings. The first steps were stopped after six on purpose, which our DFT code can call a failure.", "run_times": ["relaxations with a learned potential, and not DFT (72 atoms): 16 s on one shared H100.", "search for poses with the learned potential PET-MAD-S 1.6.0 and D3 (72 atoms): 820 s on 16 vCPUs (AMD EPYC).", "r²SCAN+rVV10 first steps from several poses in our DFT code, 3 runs (72 atoms): 433 to 786 s each on 8 vCPUs (AMD EPYC).", "r²SCAN+rVV10 relaxation in our DFT code (72 atoms): 185 s on 8 vCPUs (AMD EPYC).", "r²SCAN+rVV10 forces at displaced structures, for vibrations, in our DFT code, 2 runs (72 atoms): 1,777 to 2,143 s each on 8 vCPUs (AMD EPYC).", "r²SCAN+rVV10 single point in our DFT code, 2 runs (72 atoms): 1,381 to 1,545 s each on 16 vCPUs (AMD EPYC).", "r²SCAN+rVV10 single point in our DFT code, 2 runs (72 atoms): 414 to 607 s each on 8 vCPUs (AMD EPYC).", "rev-vdW-DF2 relaxation in our DFT code (72 atoms): 136 s on 8 vCPUs (AMD EPYC).", "rev-vdW-DF2 single point in our DFT code (72 atoms): 103 s on 8 vCPUs (AMD EPYC).", "vdW-DF2 relaxation in our DFT code (72 atoms): 427 s on 8 vCPUs (AMD EPYC).", "vdW-DF2 single point in our DFT code (72 atoms): 98 s on 8 vCPUs (AMD EPYC).", "RPBE relaxation in our DFT code (72 atoms): 154 s on 8 vCPUs (AMD EPYC).", "RPBE single point in our DFT code (72 atoms): 108 s on 8 vCPUs (AMD EPYC)."]}